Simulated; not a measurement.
{"formula": "CaZnF4", "space_group": "P2_1/c", "property": "orbital make-up of the electronic states", "method": {"name": "r²SCAN, with Löwdin's projections of the states", "program": "our DFT code", "known_error": "In our tests on 61 crystals, our DFT code and VASP agreed within 0.05 eV on a centre and 1 point on a share nine times in ten, but another choice of orbitals often changes a share by 10 to 60% of itself, and typically moves a centre by 0.1 eV, or by 0.3 for an early metal's d and 0.7 for a metal's p."}, "notes": ["Our DFT code projects the states on free atoms' orbitals, made orthogonal by Löwdin's method, and our own script averages over energy, so counts and shares are approximate.", "A shell's centre is the mean energy of the middle 80% of its filled states, over all its element's atoms, and its marks are the means around their 10% and 90% points. Its count includes its share of the bonds, so a formally empty shell has one too.", "What a shell has below the lowest energy that is counted, as in the 2s bands of N, O and F, is left out, so its count can be short.", "In our tests against measurement (in arXiv:1505.05245 and arXiv:2007.11150), r²SCAN put the d states of Zn and Cd 1.6 to 3.2 eV too high.", "Energies are from the valence-band top, and states are counted down to −12 eV, or −17 for Zn 3d. A shell may have gaps between its marks, so its centre is a mean and needn't be a level. Weight in a distant band can pull a mark far out, and the centre too.", "The shares of the highest filled and the lowest empty state are means over any states that are degenerate with them. Those within 0.3 eV can differ, since a flatter band nearby can outweigh that state.", "The empty d shell of Ca is projected on for the shares, and not for the counts.", "The d shell of Ca is wide enough to take in part of the neighbours' states, so its weight in the filled states can be too high.", "The remaining notes are on the crystal's structure and ground state.", "The gap of a halide in r²SCAN is typically 25 to 35% too narrow, by our tests."], "caution": "Some of these results are doubtful; see the notes after them.", "values": {"filled_shells": {"Zn 3d": {"electrons_per_atom": 10.0, "centre_eV": -2.79, "lower_mark_eV": -4.2, "upper_mark_eV": -0.6}, "F 2p": {"electrons_per_atom": 5.8, "centre_eV": -2.32, "lower_mark_eV": -4.1, "upper_mark_eV": -0.8}}, "shares_within_0.3_eV_of_the_valence_band_top_percent": {"F 2p": 59, "Zn 3d": 39, "Ca 3d": 1, "the rest": 1}, "shares_within_0.3_eV_of_the_conduction_band_bottom_percent": {"F 2p": 6, "Ca 3d": 1, "the rest": 93}, "shares_of_the_highest_filled_state_percent": {"F 2p": 59, "Zn 3d": 40, "the rest": 1}, "shares_of_the_lowest_empty_state_percent": {"F 2p": 4, "Ca 3d": 1, "the rest": 95}}, "structure": {"cell": {"a": 5.249, "b": 5.337, "c": 5.318, "beta": 94.48}, "sites": [["Ca", "2a", 0, 0, 0], ["Zn", "2d", 0.5, 0, 0.5], ["F", "4e", 0.1817, 0.1549, 0.3688], ["F", "4e", 0.335, 0.6871, 0.2887]], "relaxed_in": "r²SCAN", "starting_structure": "a calculated one from the Alexandria database"}, "ground_state": {"method": "r²SCAN", "program": "our DFT code", "energy_above_hull_meV_per_atom": 40, "magnetic_order": "none"}, "notes_on_the_results": {"notes": ["The rest of the states lies in shells that aren't named, such as most elements' outer s, or in no orbital, as between the atoms. At the conduction-band bottom it is so large that the named shells are a poor description. Most metals' empty p shells aren't projected on, so their neighbours' counts and shares take in part of that weight.", "The remaining notes are on the crystal's structure and ground state.", "Another structure of this formula, a measured one (COD 1529060) in space group I4_1/a, lies 28 meV per atom below the crystal."]}, "run_times": {"this_property": ["Our DFT code, r²SCAN single point with density of states, 2 runs (12 atoms, 5×5×5 k-mesh, 11×11×11 k-mesh for the density of states): 17 to 18 s each on 16 vCPUs (AMD EPYC).", "Of these, the runs added for the analysis of the shells (methods run: r²SCAN) used 4.5 vCPU-minutes.", "Of these, the runs added for the analysis of the band edges (methods run: r²SCAN) used 4.8 vCPU-minutes.", "A calculation may also rest on runs that weren't added for it."]}}